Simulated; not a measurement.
{"formula": "Y2BeO4", "space_group": "Pnma", "property": "lattice thermal conductivity", "of": {"temperature_K": 300}, "method": {"name": "the phonons' Boltzmann equation with three-phonon, four-phonon and isotope scattering, and wave-like tunnelling between branches, on forces from r²SCAN", "program": "The DFT code, phono3py 4.13 and FourPhonon 1.3, with our own scripts for the force constants", "known_error": "In our test of r²SCAN near 300 K on 7 crystals with such strongly damped phonons, it was typically a factor of 1.4 from the measured value, and mostly too low."}, "notes": ["The conductivity is a mean over directions, for the perfect lattice as it is at 0 K, whether or not that survives to this temperature.", "The force constants were fitted to the forces in 50 randomly displaced supercells, with Born charges found by perturbation theory with r²SCAN.", "The strongest bonds set the cubic forces' share, which says little of a loosely held atom.", "The carriers' medians are weighted by the heat that each mode carries, and that of the free path needn't be the product of the other two. These medians follow whichever modes still carry the heat, so more scattering can raise them.", "Branches are counted from the lowest at each wavevector.", "The phonons' mesh has 165 wavevectors, and a listed mode's share of the heat is that of all its equivalent wavevectors together. The modes nearest Γ also stand for the longer waves that the mesh misses, so their shares, and those of the lowest frequencies, depend on the mesh. The four-phonon rates are sampled at random, so the lifetime and share of a mode that is scattered mostly that way can be far off.", "Tunnelling between branches is in the conductivity, and is left out of the shares of the heat and of the medians.", "An element's sites are numbered in the order in which the structure lists them.", "Wavevectors q are in the reciprocal axes of the conventional cell.", "The remaining notes are on the crystal's structure and ground state.", "The gap in r²SCAN is typically 20 to 30% too narrow, by our tests."], "caution": "Some of these results are doubtful; see the notes after them.", "values": {"conductivity_W_per_m_K": 4.0, "conductivity_by_axis_W_per_m_K": {"a": 3.0, "b": 5.4, "c": 3.8}, "isotopically_pure_conductivity_W_per_m_K": 4.1, "conductivity_in_100_nm_grains_W_per_m_K": 3.0, "conductivity_by_axis_within_one_100_nm_grain_W_per_m_K": {"a": 2.2, "b": 4.2, "c": 2.6}, "frequency_below_which_heat_is_carried_in_100_nm_grains_cm-1": {"50%": 101, "90%": 312}, "percent_of_heat_by_the_lowest_three_branches_in_100_nm_grains": 34, "lattice_thermal_diffusivity_mm2_per_s": 1.7, "isochoric_heat_capacity_MJ_per_m3_K": 2.33, "heat_carriers": {"median_free_path_nm": 24, "median_speed_km_per_s": 3.1, "median_lifetime_ps": 6.0, "percent_of_heat_capacity_that_carries_half_the_heat": 0.71}, "frequency_below_which_heat_is_carried_cm-1": {"50%": 81, "90%": 243}, "percent_of_heat_by_frequency_cm-1": {"0 to 50": 33, "50 to 100": 30, "100 to 150": 15, "150 to 200": 9, "200 to 250": 4, "250 to 300": 2, "300 to 350": 1, "350 to 400": 1, "over 400": 5}, "percent_of_heat_by_branch": {"1": 19, "2": 20, "3": 9, "4": 7, "5": 4, "6": 7, "7 to 84": 35}, "modes_that_carry_the_most_heat": [{"branch": 1, "at": "q = (0, 0, 1/5)", "equivalent_wavevectors": 2, "frequency_cm-1": 21, "speed_km_per_s": 3.1, "lifetime_ps": 160, "percent_of_heat": 7.9}, {"branch": 2, "at": "q = (0, 1/11, 0)", "equivalent_wavevectors": 2, "frequency_cm-1": 31, "speed_km_per_s": 3.7, "lifetime_ps": 60, "percent_of_heat": 5.8}, {"branch": 2, "at": "q = (1/3, 0, 1/5)", "equivalent_wavevectors": 4, "frequency_cm-1": 42, "speed_km_per_s": 3.1, "lifetime_ps": 26, "percent_of_heat": 3.8}, {"branch": 4, "at": "q = (0, 1/11, 1/5)", "equivalent_wavevectors": 4, "frequency_cm-1": 69, "speed_km_per_s": 6.2, "lifetime_ps": 7.5, "percent_of_heat": 3.2}, {"branch": 1, "at": "q = (0, 1/11, 0)", "equivalent_wavevectors": 2, "frequency_cm-1": 27, "speed_km_per_s": 3.1, "lifetime_ps": 42, "percent_of_heat": 2.9}, {"branch": 6, "at": "q = (1/3, 0, 0)", "equivalent_wavevectors": 2, "frequency_cm-1": 81, "speed_km_per_s": 6.9, "lifetime_ps": 5.7, "percent_of_heat": 2.5}, {"branch": 2, "at": "q = (0, 0, 1/5)", "equivalent_wavevectors": 2, "frequency_cm-1": 31, "speed_km_per_s": 4.5, "lifetime_ps": 23, "percent_of_heat": 2.4}, {"branch": 2, "at": "q = (1/3, 0, 0)", "equivalent_wavevectors": 2, "frequency_cm-1": 47, "speed_km_per_s": 4.2, "lifetime_ps": 14, "percent_of_heat": 2.3}], "heat_capacity_weighted_anharmonic_linewidth_percent_of_frequency": 4.1, "cubic_forces_at_classical_thermal_displacements_percent_of_harmonic": 14, "four_phonon_percent_of_heat_carrying_phonons_scattering": 16, "tunnelling_percent_of_conductivity": 13}, "structure": {"cell": {"a": 10.402, "b": 3.535, "c": 9.884}, "sites": [["Y", "4c", 0.0902, 0.25, 0.1769], ["Y", "4c", 0.1165, 0.25, 0.5887], ["Be", "4c", 0.1951, 0.25, 0.8741], ["O", "4c", 0.0142, 0.25, 0.3853], ["O", "4c", 0.0467, 0.25, 0.8511], ["O", "4c", 0.2502, 0.25, 0.0176], ["O", "4c", 0.279, 0.25, 0.7446]], "relaxed_in": "r²SCAN", "starting_structure": "a measured one from the Crystallography Open Database"}, "ground_state": {"method": "r²SCAN", "program": "dft", "energy_above_hull_meV_per_atom": 29, "magnetic_order": "none"}, "notes_on_the_results": {"notes": ["The conductivity would be 26% higher without four-phonon scattering, and unchanged in the relaxation-time approximation.", "Our own correction for the longest sound waves, which phono3py's mesh samples poorly, gives 14% of the conductivity.", "The grains' walls are taken to scatter every phonon. The conductivity in grains includes 0.52 W/(m K) of tunnelling, which was calculated again with the walls' scattering added to the modes' widths. The values by axis within one grain include tunnelling.", "Tunnelling isn't calculated again for the mean values without four-phonon scattering and with one isotope of each element, but is held at 0.52 W/(m K).", "By the fitted force constants, the lowest optical mode at Γ is 78 cm⁻¹, moving the atoms mostly along c, with 66% of its kinetic energy on Y (41% on Y2 and 25% on Y1) and 32% on O (25% on O2); and the lowest mode of the waves that double the cell, at q = (0, 0, 1/2), is 52 cm⁻¹, moving the atoms mostly along b, with 74% of its kinetic energy on Y (38% on Y1 and 36% on Y2) and 23% on O. A mode can be low because its atoms are heavy, so these shares needn't show which atom is held most loosely.", "At 300 K its phonons are strongly damped. Heat then also shifts their frequencies, which is left out, and can change the value by a third or more.", "A separate calculation of its harmonic spectrum, by frozen waves, found no imaginary mode at its own wavevectors."]}, "run_times": {"this_property": ["Drawing of randomly displaced supercells: 3 s on 4 vCPUs (AMD EPYC).", "r²SCAN single point, 54 runs: from 8 s (140 atoms, 1 k-point) to 38 s (140 atoms, 2×2×2 k-mesh) on 16 vCPUs (AMD EPYC), summing to 14 min.", "r²SCAN DFPT permittivity and Born charges with their ground state (28 atoms, 32 k-points, further k-points of its own for the field's response): 19 s on 16 vCPUs (AMD EPYC).", "phono3py and FourPhonon, phonon Boltzmann transport with three-phonon scattering and randomly sampled four-phonon processes, after a fit of force constants to given forces (28 atoms, 165 three-phonon q-points): 4.8 min on 16 vCPUs (AMD EPYC).", "Together these used 5.1 vCPU-hours."]}}